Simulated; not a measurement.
{"formula": "La8Cu3O16", "space_group": "P1", "property": "altermagnetism and spin splitting", "method": {"name": "r²SCAN", "program": "dft", "known_error": "Its classing of a given order agreed with a second analysis for all 137 antiferromagnets in our tests, so it is as sure as the calculated order and structure."}, "notes": ["These values belong to the calculated collinear order, which may well not be the real one, and another order would have others.", "The remaining notes are on the crystal's structure and ground state.", "r²SCAN can choose the wrong magnetic order, or give one to a crystal that really has none."], "caution": "The crystal's structure or ground state is in some doubt; see the notes after the results.", "structure": {"cell": {"a": 7.092, "b": 7.483, "c": 8.355, "alpha": 116.67, "beta": 96.7, "gamma": 105.22}, "sites": [["La", "1a", 0, 0, 0], ["La", "1a", -0.0017, 0.4815, 0.9964], ["La", "1a", 0.0009, 0.2417, 0.4864], ["La", "1a", 0.0072, 0.7248, 0.4841], ["La", "1a", 0.5479, 0.2027, 0.1345], ["La", "1a", 0.5516, 0.6879, 0.1378], ["La", "1a", 0.5547, 0.449, 0.6226], ["La", "1a", 0.5581, 0.934, 0.6244], ["Cu", "1a", 0.2778, 0.7157, 0.8116], ["Cu", "1a", 0.2766, 0.2145, 0.8093], ["Cu", "1a", 0.2775, 0.9648, 0.3106], ["O", "1a", 0.2731, 0.8382, 0.0595], ["O", "1a", 0.2792, 0.7246, 0.3102], ["O", "1a", 0.2819, 0.4703, 0.8113], ["O", "1a", 0.2733, 0.96, 0.8094], ["O", "1a", 0.2805, 0.5954, 0.5697], ["O", "1a", 0.2734, 0.3367, 0.0536], ["O", "1a", 0.2755, 0.2052, 0.3111], ["O", "1a", 0.2821, 0.0897, 0.5591], ["O", "1a", 0.6428, 0.0979, 0.3965], ["O", "1a", 0.6454, 0.8563, 0.8952], ["O", "1a", 0.6348, 0.3466, 0.9043], ["O", "1a", 0.6499, 0.6065, 0.4044], ["O", "1a", 0.9047, 0.3286, 0.2191], ["O", "1a", 0.9107, 0.8222, 0.2163], ["O", "1a", 0.9104, 0.5675, 0.7111], ["O", "1a", 0.9204, 0.0864, 0.7212]], "relaxed_in": "r²SCAN", "starting_structure": "a calculated one from the Materials Project"}, "values": {"is_altermagnet": false, "largest_spin_moment_within_a_sphere_μB": 0.37}, "ground_state": {"method": "r²SCAN", "program": "dft", "energy_above_hull_meV_per_atom": 45, "magnetic_order": "antiferromagnetic"}, "notes_on_the_results": {"notes": ["In the calculated order, spins are opposed in all of the Cu2–Cu2 pairs at 7.09 Å and in all at 7.48 Å. An element's sites are numbered as they come in the structure. The real crystal's pattern can be another.", "It isn't an altermagnet, since a translation takes one spin's atoms to the other's, which makes the two spins' bands the same at every k-point. None of the orders that were searched is one.", "The remaining notes are on the crystal's structure and ground state.", "Without a U, the gap in r²SCAN of a compound with moments on an open d shell can be several times too narrow."]}}